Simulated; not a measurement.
{"formula": "ZnAl2Se4", "space_group": "I-4", "property": "spin–orbit splittings at the band edges", "method": {"name": "r²SCAN with spin–orbit coupling", "program": "dft", "known_error": "In our tests on 11 semiconductors with no atom heavier than tellurium, r²SCAN's split-off energies were typically 5% under the measured ones (in Carrier and Wei, arXiv:cond-mat/0403409), while its gaps are usually too narrow, and its spin splittings have had only one test against measurement (Sakano et al., arXiv:1205.3005)."}, "notes": ["The bands, and so the gap, were made self-consistent with spin–orbit coupling, with no atom moved.", "The remaining notes are on the crystal's structure and ground state.", "The gap in r²SCAN is typically 20 to 30% too narrow, by our tests."], "caution": "The crystal's structure or ground state is in some doubt; see the notes after the results.", "values": {"r²SCAN_gap_without_the_coupling_eV": 2.87, "r²SCAN_gap_with_the_coupling_eV": 2.75, "valence_top_at": "Γ", "conduction_bottom_at": "Γ", "valence_split_off_energy_eV": 0.37, "valence_spin_splitting_meV": 0, "valence_spin_splitting_coefficient_α_eV_Å": "under 0.05", "conduction_spin_splitting_meV": 0, "conduction_spin_splitting_coefficient_α_eV_Å": "under 0.05"}, "measured": ["The measured band gap is 3.52 eV, at 13 K, by optical spectroscopy, on a single crystal, taken here to be of the form with space group I-4 (Hyun et al., 2000).", "A measured gap includes the effects of vibrations and of spin–orbit coupling, which usually narrow it, and an optical one is lower again by the exciton's binding. Where the gap is indirect, a value that isn't said to be direct or indirect may be the lowest direct gap.", "Measured: band gap 3.5 eV (single crystal, 298 K)."], "structure": {"cell": {"a": 5.57, "c": 10.905}, "sites": [["Zn", "2a", 0, 0, 0], ["Al", "2b", 0, 0, 0.5], ["Al", "2c", 0, 0.5, 0.25], ["Se", "8g", 0.2384, 0.2514, 0.6313]], "relaxed_in": "r²SCAN", "starting_structure": "a measured one from the Crystallography Open Database"}, "ground_state": {"method": "r²SCAN", "program": "dft", "energy_above_hull_meV_per_atom": 0, "magnetic_order": "none"}, "notes_on_the_results": {"notes": ["Without the coupling, the valence edge at Γ has three levels within 18 meV. With it, the second pair of levels there lies 12 meV lower than the first, and the third 372 meV lower. That fits one threefold level which the crystal field has split, with a split-off energy of 366 meV, though the levels' orbitals weren't examined.", "Without the coupling, the conduction edge isn't a threefold level that lies clear of the other bands, so it gets no split-off energy.", "Spins at the valence edge: the band's two branches lie within 1 meV of each other. Near Γ they have no splitting that is linear in k, or one with a coefficient under 0.05 eV Å.", "Spins at the conduction edge: the band's two branches lie within 1 meV of each other. Near Γ they have no splitting that is linear in k, or one with a coefficient under 0.05 eV Å.", "The remaining notes are on the crystal's structure and ground state.", "Only estimates put some other structures of this formula higher, so one may still be lower. They rest partly on a stored DFT result in the DFT code's r²SCAN+rVV10, shifted by a fit to the scale of the DFT code's r²SCAN, and partly on a structure that a learned potential relaxed, and DFT didn't."]}, "run_times": {"this_property": ["r²SCAN+SOC single point with band energies (7 atoms, 4×4×4 k-mesh, with a search for the band edges): 41 s on 16 vCPUs (AMD EPYC)."]}}